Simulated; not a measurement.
{"formula": "LiC4PN4F2", "space_group": "Pbcm", "property": "refractive index and optical absorption", "method": {"name": "r²SCAN by independent particles, moved to HSE06's gap, without excitons, local fields, phonons or spin–orbit coupling", "program": "dft", "known_error": "In our tests on 54 crystals with direct gaps over 1.2 eV, it missed the refractive index measured below the gap by 3% on average, while Abbe numbers were about a quarter too high, and absorption near the edge was often only half the measured."}, "notes": ["The onsets rest on HSE06's gap, which is too narrow in such halides, and leave out excitons, which lower a real edge and so take back part of that error. In our tests on five, that gap lay from 1.5 eV under the measured edge of absorption to 0.3 above it.", "The remaining notes are on the crystal's structure and ground state.", "The gap in r²SCAN is typically 20 to 30% too narrow, by our tests."], "structure": {"cell": {"a": 5.774, "b": 17.909, "c": 7.605}, "sites": [["Li", "4d", 0.1227, 0.1466, 0.25], ["C", "4d", 0.3059, 0.9791, 0.25], ["C", "4d", 0.449, 0.2883, 0.25], ["C", "8e", 0.2163, 0.6427, 0.579], ["P", "4d", 0.4288, 0.8839, 0.25], ["N", "4d", 0.2315, 0.0387, 0.25], ["N", "4d", 0.3614, 0.2305, 0.25], ["N", "8e", 0.0893, 0.6549, 0.0341], ["F", "8e", 0.3923, 0.0928, 0.5988]], "relaxed_in": "r²SCAN", "starting_structure": "a calculated one from the Materials Cloud three-dimensional crystals database, as copied in the data set Massive Atomic Diversity"}, "values": {"refractive_index_at_long_wavelengths": 1.54, "electronic_permittivity": 2.37, "refractive_index_at_589_nm": 1.56, "refractive_index_at_589_nm_by_polarisation": {"along a": 1.53, "along b": 1.6, "along c": 1.54}, "birefringence_at_long_wavelengths": 0.06, "birefringence_at_589_nm": 0.064, "abbe_number": 46, "onset_of_direct_absorption_at_1_per_μm_eV": 7.55, "onset_above_band_gap_eV": 0.13, "onset_of_direct_absorption_at_10_per_μm_eV": 7.68, "direct_absorption_at_589_nm_per_μm": 0, "efficiency_of_an_ideal_solar_cell_0.5_μm_thick_by_direct_absorption_percent": 0.0}, "ground_state": {"method": "r²SCAN", "program": "dft", "energy_above_hull_meV_per_atom": 553, "magnetic_order": "none"}, "notes_on_the_results": {"notes": ["Every transition is moved up by 1.13 eV, which makes the least direct gap 7.42 eV, as in HSE06. That is also its band gap.", "The transition across r²SCAN's least direct gap, at Γ, is forbidden or nearly so: its Kane energy 2|p|²/m is under 0.01 eV. The first transition at that point whose mean Kane energy is 1 eV or more lies 0.42 eV higher.", "The polarisations' onsets lie close together: their spread, from where one reaches 1 per μm to where all do, is 0.07 eV.", "Up to 14 eV, the mean ε₂, smoothed by 0.1 eV, has peaks of 6.3 at 8.1 eV, 3.7 at 9.4 eV, 2.2 at 10.7 eV and 1.9 at 12.7 eV."]}, "run_times": {"this_property": ["HSE06 single point with band energies (48 atoms, 8 k-points, bands at 4 k-points): 38 s on 32 vCPUs (Intel Xeon).", "r²SCAN single point with independent-particle optics (48 atoms, 24 k-points, 12-point k-mesh for the optics, 287 bands, k·p interpolation between the k-points): 58 s on 16 vCPUs (Intel Xeon).", "r²SCAN single point with independent-particle optics (48 atoms, 24 k-points, 1 k-point for the optics, 107 empty bands): 27 s on 16 vCPUs (Intel Xeon).", "Together these used 43 vCPU-minutes."]}}